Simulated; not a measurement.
{"formula": "SrRh4Zn8", "space_group": "I4/mmm", "property": "optical response and colour of a metal", "method": {"name": "r²SCAN", "program": "dft", "known_error": "In our tests on 21 metals, its reflectance near 633 nm missed the measured one by 4 percentage points in the median, but by 19 to 28 in copper, TiN and AuAl₂, and in an earlier test by 38 in VN."}, "notes": ["The spectrum is that of independent particles, without local fields or spin–orbit coupling. The free electrons' damping isn't calculated, but taken as 0.1 eV. The transitions between bands are smeared by 0.1 eV, and their lifetimes, which would smooth peaks and dips, are left out.", "A reflectance is a flat surface's at normal incidence, and the colour is that of its mirror reflection in daylight. They and ε are means over polarisations. The film is free-standing and has that mean ε, and the sunlight is AM1.5G. The sphere is far smaller than the wavelength, and a value for a range is a mean over photon energy.", "The lowest plasmon is taken as the first energy at which ε₁ rises through zero with an ε₂ under 2, or under 5 if that zero is sharp. The strongest peak of energy loss can lie far higher. Over 8 eV ε₁ often grazes zero, so the plasmon can be many eV wide, and another zero could have counted. Its energy hasn't been tested against measurement."], "structure": {"cell": {"a": 8.552, "c": 5.598}, "sites": [["Sr", "2a", 0, 0, 0], ["Rh", "8f", 0.25, 0.25, 0.25], ["Zn", "8i", 0.3381, 0, 0], ["Zn", "8j", 0.268, 0.5, 0]], "relaxed_in": "r²SCAN", "starting_structure": "a calculated one from the Alexandria database"}, "values": {"unscreened_plasma_energy_of_free_electrons_eV": 5.09, "least_unscreened_plasma_energy_over_polarisations_eV": 3.56, "polarisation_of_plasmon_and_onset": "across c", "lowest_plasmon_eV": 12.99, "interband_onset_eV": null, "reflectance_percent": {"450 nm": 47, "550 nm": 49, "633 nm": 54, "650 nm": 55}, "permittivity_at_633_nm": {"ε1": -3.7, "ε2": 12}, "interband_ε2": {"0.5 eV": 59, "0.75 eV": 37, "1 eV": 27, "1.25 eV": 19, "1.5 eV": 14, "2 eV": 11, "3 eV": 11, "5 eV": 5.9}, "plasmonic_quality_−ε1/ε2_at_633_nm": 0.31, "colour_CIELAB": {"L*": 76, "a*": 3, "b*": 3, "C*": 4}, "sunlight_absorbed_by_an_opaque_piece_percent": 38, "daylight_through_a_10_nm_film_percent": 36, "width_of_hyperbolic_range_eV": 0.0, "absorption_of_a_small_sphere_in_water_um2_per_um3": {"400 to 700 nm": 22, "700 to 1350 nm": 5.6}, "mean_interband_ε2_from_800_to_2500_nm": 29}, "ground_state": {"method": "r²SCAN", "program": "dft", "energy_above_hull_meV_per_atom": 31, "magnetic_order": "none"}, "notes_on_the_results": {"notes": ["The free electrons' plasma energy is 5.09 eV (5.7 across c and 3.6 along c). The plasmon is given for light polarised across c, where the crystal conducts best. That polarisation's ε₁ first rises through zero at 6.67 eV, but with an ε₂ of 3.6 that is too damped to count as a plasmon. With such a loss a zero counts only if its width is under a fifth of its energy, and this one's width is 2.95 eV. The lowest zero that is sharp, or has little loss, is the plasmon at 12.99 eV.", "Up to 8 eV, the mean ε₂ of the transitions between bands has a local peak of 5.1 at 7.3 eV. For light polarised across c, the ε₂ of the transitions between bands is already over 1 at 0.3 eV, the lowest energy that is looked at, so no onset is given. A clear window, in which it stays under 1 just above the plasmon, is looked for only where the plasmon lies under 5 eV.", "At 633 nm, by axis, ε is −5.7 + 11i across c and 0.50 + 13i along c. Depending on the polarisation, it reflects 57% across c and 47% along c, a contrast of 11 points by the unrounded values.", "The absorption of a small sphere of it in water has no strong, clear peak between 0.5 and 5 eV, but rises to 87 μm² per μm³ by 5 eV. The sphere's plasmon needs ε₁ near −3.5 and a small ε₂.", "From 1.85 eV to 3.43 eV, ε₁ is negative for one polarisation and positive for another, and that is the widest of several such stretches. But to count as hyperbolic it has to be larger in size than ε₂ in both, and no such range is 0.05 eV wide. Within that stretch it comes nearest at 3.05 eV, where ε is −2.8 + 10i across c and 3.3 + 12i along c."]}, "run_times": {"this_property": ["r²SCAN single point with independent-particle optics (13 atoms, 320 k-points, 80-point k-mesh for the optics, 176 bands, k·p interpolation between the k-points): 77 s on 4 vCPUs (AMD EPYC)."]}}